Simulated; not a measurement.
{"formula": "Ni2RhGa3", "space_group": "P4/mmm", "property": "electric field gradients and quadrupole couplings", "method": {"name": "r²SCAN", "program": "our DFT code", "known_error": "In our tests on 74 crystals, 83 quadrupole couplings of various elements lay typically 10% from the measured ones, and within 25% four times in five, though small ones can be far off."}, "notes": ["The gradients are for atoms at rest. Vzz is the tensor's principal value of largest size. A coupling is the size of eQVzz/h, for the isotope's tabulated quadrupole moment Q (Stone, IAEA, INDC(NDS)-0833, 2021). A site's number counts its element's sites in the structure's order.", "The gradient at Ni is less sure than the known error says. In our repeats of gradients over 0.3 × 10²¹ V/m² that passed our other checks, our DFT code's and VASP's sizes differed by over a quarter at 17 of 48 sites of Ni and 12 of 44 of Ir, against 4% of all others."], "caution": "Some of these results are doubtful; see the notes after them.", "structure": {"cell": {"a": 2.921, "c": 8.774}, "sites": [["Ni", "2g", 0, 0, 0.3378], ["Rh", "1a", 0, 0, 0], ["Ga", "1d", 0.5, 0.5, 0.5], ["Ga", "2h", 0.5, 0.5, 0.1791]], "relaxed_in": "r²SCAN", "starting_structure": "a calculated one from the Alexandria database"}, "values": {"sites": {"Ni": {"Vzz_1e21_V_per_m2": -1.19, "asymmetry": 0.0, "isotope": "61Ni", "quadrupole_coupling_size_MHz": 4.66, "highest_NQR_line_MHz": 2.33}, "Rh": {"Vzz_1e21_V_per_m2": 2.69, "asymmetry": 0.0}, "Ga1": {"Vzz_1e21_V_per_m2": -0.48, "asymmetry": 0.0, "Vzz_axis": "along c", "isotope": "69Ga", "quadrupole_coupling_size_MHz": 1.97, "highest_NQR_line_MHz": 0.986}, "Ga2": {"Vzz_1e21_V_per_m2": -0.76, "asymmetry": 0.0, "Vzz_axis": "along c", "isotope": "69Ga", "quadrupole_coupling_size_MHz": 3.14, "highest_NQR_line_MHz": 1.57}}}, "ground_state": {"method": "r²SCAN", "program": "our DFT code", "energy_above_hull_meV_per_atom": 41, "magnetic_order": "none"}, "notes_on_the_results": {"notes": ["At Ga1, a coarser mesh of k-points changes the gradient by 6%.", "By Löwdin's projections, Ga1's p orbital along the axis of Vzz holds 0.83 electrons, and the two across it 0.82 each on average; Ga2's p orbital along the axis of Vzz holds 0.78 electrons, and the two across it 0.77 each on average. These counts move charge from anions to cations, so they compare only between sites with like neighbours, and to about 0.03 electron. In our tests an imbalance of under 0.2 electron followed the gradient poorly.", "At Ni and Rh, a coarser mesh of k-points may change the gradient by up to a quarter, or by 0.04 × 10²¹ V/m² where it is small."]}, "run_times": {"this_property": ["Our DFT code, r²SCAN single point with electric field gradients (6 atoms, 5,292 k-points): 9 s on 16 vCPUs (AMD EPYC).", "Our DFT code, r²SCAN single point with electric field gradients (6 atoms, 2,420 k-points): 24 s on 4 vCPUs (AMD EPYC).", "Our DFT code, r²SCAN single point (6 atoms, 1,152 k-points): 17 s on 4 vCPUs (AMD EPYC).", "Together these used 5.1 vCPU-minutes."]}}